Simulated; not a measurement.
{"formula": "AgTaF6", "space_group": "P-31c", "property": "band gap", "method": {"name": "HSE06, without phonons or spin–orbit coupling, but for the values that name the coupling", "program": "dft", "known_error": "In our tests on ten ionic halides to which it gave 4 to 6 eV, HSE06 was 1.1 to 2.6 eV narrower than the measured band gap."}, "notes": ["HSE06's band edges were sought on its k-mesh, at points where the ground state's bands lie at or near their edges, and where its own levels pointed to a narrower gap. So a place that symmetry doesn't fix is usually taken from those bands, and is only rough.", "The change that spin–orbit coupling makes to the gap is from HSE06 made self-consistent with it.", "Coordinates of k are in the reciprocal axes of the conventional cell."], "structure": {"cell": {"a": 5.284, "c": 10.812}, "sites": [["Ag", "2c", "1/3", "2/3", 0.25], ["Ta", "2b", 0, 0, 0], ["F", "12i", 0.0047, 0.2957, 0.103]], "relaxed_in": "r²SCAN", "starting_structure": "a calculated one from the Alexandria database"}, "values": {"band_gap_eV": 5.43, "gap_type": "indirect, but nearly direct", "valence_top_at": "near k = (0.65, −0.31, 0.3)", "conduction_bottom_at": "M", "least_direct_gap_eV": 5.44, "least_direct_gap_at": "M", "band_gap_with_spin_orbit_eV": 5.25, "gap_type_with_spin_orbit": "direct, or nearly so", "least_direct_gap_with_spin_orbit_eV": 5.25}, "ground_state": {"method": "r²SCAN", "program": "dft", "energy_above_hull_meV_per_atom": 6, "band_gap_eV": 3.87, "band_gap_with_spin_orbit_eV": 3.69, "magnetic_order": "none"}, "notes_on_the_results": {"notes": ["The remaining notes are on the crystal's structure and ground state.", "The crystal lies 6 meV per atom above another structure of this formula, a measured one (COD 1509333) in space group P4_2/mcm."]}, "run_times": {"this_property": ["HSE06 single point with band energies, 2 runs (16 atoms, 32 k-points): 22 s (bands at 1 k-point) and 28 s (bands at 2 k-points) on 16 vCPUs (AMD EPYC).", "HSE06+SOC single point with band energies (16 atoms, 32 k-points, bands at 1 k-point): 1.7 min on 32 vCPUs (AMD EPYC).", "Together these used 69 vCPU-minutes."]}}